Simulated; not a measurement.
{"formula": "Ba(XeF2)5(AsF6)2", "space_group": "Fmmm", "property": "lattice thermal conductivity", "of": {"temperature_K": 300}, "method": {"name": "the phonons' Boltzmann equation by relaxation times, with three-phonon and isotope scattering, and wave-like tunnelling between branches, on forces from r²SCAN", "program": "The DFT code and phono3py 4.13, with our own scripts for the force constants", "known_error": "In our tests near 300 K, some in PBEsol, crystals that were too anharmonic for this method or had imaginary modes came out at 0.3 to 4 times the measured value."}, "notes": ["An element's sites are numbered in the order in which the structure lists them.", "Wavevectors q are in the reciprocal axes of the conventional cell.", "The values leave out spin–orbit coupling.", "The remaining notes are on the crystal's structure and ground state.", "The gap of a halide in r²SCAN is typically 25 to 35% too narrow, by our tests."], "caution": "Some of these results are doubtful; see the notes after them.", "values": {"conductivity_W_per_m_K": null}, "structure": {"cell": {"a": 11.845, "b": 13.784, "c": 13.551}, "sites": [["Ba", "4a", 0, 0, 0], ["As", "8d", 0.25, 0, 0.25], ["Xe", "4b", 0, 0, 0.5], ["Xe", "8c", 0, 0.25, 0.25], ["Xe", "8e", 0.25, 0.25, 0], ["F", "8h", 0, 0.3543, 0], ["F", "16m", 0, 0.1772, 0.1209], ["F", "16n", 0.1295, 0, 0.1749], ["F", "16o", 0.189, 0.1139, 0], ["F", "32p", 0.1889, 0.0892, 0.3228]], "relaxed_in": "r²SCAN", "starting_structure": "a measured one from the Crystallography Open Database"}, "ground_state": {"method": "r²SCAN", "program": "dft", "energy_above_hull_meV_per_atom": 0, "magnetic_order": "none"}, "notes_on_the_results": {"notes": ["The conductivity isn't settled, since the fitted force constants give imaginary phonons, among them one of 27i cm⁻¹ at q = (1/3, 0, 1) (in the Brillouin zone of Fmmm), with 82% of its kinetic energy on F (49% on F1 and 27% on F5) and 12% on Xe (12% on Xe2), so the crystal may be unstable at 0 K in this method, though the error from the fit or the k-points can be as large in a soft mode.", "With the imaginary modes simply left out, phono3py gives 2.2 W/(m K) at 300 K, as a mean over directions, with principal values from 1.3 to 3.2. That is by relaxation times and tunnelling, and without four-phonon scattering. It may be far off, and counts as no value. In our test in DFT, five real crystals with modes of up to 110i cm⁻¹ came out at 0.3 to 1.9 times their measured conductivities.", "Its harmonic spectrum, by frozen waves, leaves it unsettled whether any mode is imaginary. The lowest came out at 9i cm⁻¹ at the zone-boundary point q = (1, 0, 0)."]}, "run_times": {"this_property": ["Drawing of randomly displaced supercells: 3 s on 4 vCPUs (AMD EPYC).", "r²SCAN single point, 52 runs: from 8 s (150 atoms, 1 k-point) to 41 s (150 atoms, 4 k-points) on 16 vCPUs (AMD EPYC), summing to 17 min.", "r²SCAN DFPT permittivity and Born charges with their ground state (30 atoms, 16 k-points, further k-points of its own for the field's response): 38 s on 16 vCPUs (AMD EPYC).", "phono3py, harmonic phonons, after a fit of force constants to given forces (30 atoms, 180 q-points): 2.1 min on 16 vCPUs (AMD EPYC).", "phono3py, phonon Boltzmann transport by relaxation times with three-phonon scattering, after a fit of force constants to given forces (30 atoms, 180 q-points): 4.4 min on 16 vCPUs (AMD EPYC).", "Together these used 6.4 vCPU-hours."]}}